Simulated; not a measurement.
{"formula": "Na3Ca2ZrO6", "space_group": "C2/m", "property": "band gap", "method": {"name": "HSE06, without phonons or spin–orbit coupling", "program": "The DFT code, with its own PAW data", "known_error": "We have no test on such magnets, and in our tests on 44 magnetic insulators of 3d metals HSE06 missed the measured gap by 0.7 eV on average."}, "notes": ["The remaining notes are on the crystal's structure and ground state.", "r²SCAN can give a metal moments that are too large, or that the real one lacks, and can choose the wrong order."], "caution": "The crystal's structure or ground state is in some doubt; see the notes after the results.", "values": {"band_gap_eV": 0.11, "gap_type": null, "least_direct_gap_eV": null, "sizes_of_the_largest_moments_within_atomic_spheres_μB": {"O": 0.41}}, "structure": {"cell": {"a": 5.82, "b": 10.075, "c": 5.763, "beta": 109.88}, "sites": [["Na", "2a", 0, 0, 0], ["Na", "4g", 0, 0.3326, 0], ["Ca", "4h", 0, 0.1671, 0.5], ["Zr", "2d", 0, 0.5, 0.5], ["O", "4i", 0.2666, 0, 0.7131], ["O", "8j", 0.225, 0.3476, 0.7171]], "relaxed_in": "r²SCAN", "starting_structure": "a calculated one from the Alexandria database"}, "ground_state": {"method": "r²SCAN", "program": "dft", "energy_above_hull_meV_per_atom": 71, "band_gap_eV": 0.0, "magnetic_order": "ferromagnetic", "kind_of_order_is_decided_in_this_method": false}, "notes_on_the_results": {"notes": ["By itself the majority spin has a gap of 6.31 eV, and the minority spin one of 0.11.", "The band edges were sought over the whole zone, but the least direct gap wasn't.", "HSE06's state is the lowest that the DFT code found in a search among other orbitals, spin states and valences, in the ground state's cell and magnetic order.", "It lies 0.6 meV per atom below the state that HSE06 reaches without a search, which has no gap.", "So the result hangs on a very small difference in energy.", "Atoms of O whose moments are alike in size in r²SCAN, at about 0.19 μB, have from 0.12 to 0.41 μB in it.", "Its electrons have less symmetry than the structure, which wasn't relaxed in that state.", "A distortion would probably widen the gap.", "The search can miss a lower state, and doesn't try orders of the charges or orbitals that need a larger cell.", "The gap is from a k-mesh of 125 points, and is 2% wider on one of 343.", "The remaining notes are on the crystal's structure and ground state.", "The magnetic order is undecided, since the lowest states are too close to rank with confidence.", "The ground state's Fermi level lies about 0.2 eV below a gap of about 5.1 eV, with 1 hole between them for every 12 atoms. The crystal's carriers and moments are those of holes in its anions' p bands. A functional without exact exchange spreads such holes too far, and so can a hybrid on the same symmetric structure. A real crystal would probably trap them, on single anions or in bonds between two, and not be a magnetic metal."]}, "run_times": {"this_property": ["HSE06 single point (12 atoms, 5×5×5 k-mesh, spin-polarised): 1.8 min on 16 vCPUs (Intel Xeon).", "HSE06 search for a lower state of the electrons (12 atoms, 5×5×5 k-mesh, spin-polarised): 14 min on 16 vCPUs (Intel Xeon).", "HSE06 single point with a search for the band edges (12 atoms, 5×5×5 k-mesh, spin-polarised): 3.0 min on 16 vCPUs (Intel Xeon).", "HSE06 single point with a search for the band edges, on a denser k-mesh (12 atoms, 7×7×7 k-mesh, spin-polarised): 7.8 min on 16 vCPUs (Intel Xeon).", "Together these used 7.0 vCPU-hours."]}}